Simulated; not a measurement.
{"formula": "C4H14MnN8O6", "space_group": "P-1", "property": "surface energy and band edges", "of": {"face": "(1 1 1)", "termination": "H (out of CH3N), with O at 0.76 Å, half a plane of H at 1.26 Å, half a plane of H at 1.40 Å, half a plane of H at 1.58 Å, O at 1.95 Å, N at 2.37 Å, CH2N (out of CH3N) at 2.80 Å and CH at 3.44 Å beneath it as cut"}, "method": {"name": "r²SCAN+rVV10 on a slab, with HSE06 for the band edges that are marked so", "program": "dft", "known_error": "Magnets with a gap are untested, and on ten faces of other crystals ionisation energies were on average 0.8 eV too low in r²SCAN and 0.4 eV off in HSE06, and up to 1.7 and 1.1 too low."}, "notes": ["The slab was started in the crystal's magnetic order, and no other was tried at the face.", "Layers, chains or molecules can stay where the learned potential left them, with forces under the limit, so the outer atoms' moves are unsure.", "The moments are sizes, for each element's outermost atoms, however deep those lie. Each is within a sphere whose radius is about 0.4 of its atom's shortest bond, so a change in that bond at the face changes the value by that alone.", "The cut isn't flat, but goes round some atoms.", "The slab's atoms weren't shaken in DFT, so any distortion that orders the orbitals at the face may have been missed. In our tests with a U on six faces whose ions have a choice of orbitals, shaking lowered two surface energies, by 12 and 23%.", "The slab is bare and stoichiometric. A learned potential (PET-OMat) chose its cut and starting positions, from which r²SCAN+rVV10 relaxed it, with its middle held. A reconstruction may have been missed.", "The remaining notes are on the crystal's structure and ground state.", "Without a U, the gap in r²SCAN+rVV10 of a compound with moments on an open d shell can be several times too narrow.", "r²SCAN+rVV10 can choose the wrong magnetic order, or give one to a crystal that really has none."], "caution": "Some of these results are doubtful; see the notes after them.", "structure": {"cell": {"a": 6.214, "b": 7.186, "c": 7.881, "alpha": 71.02, "beta": 74.94, "gamma": 69.89}, "sites": [["Mn", "1a", 0, 0, 0], ["C", "2i", 0.1387, 0.7059, 0.3706], ["C", "2i", 0.208, 0.1317, 0.555], ["O", "2i", 0.1432, 0.1863, 0.069], ["O", "2i", 0.3572, 0.7915, 0.9362], ["O", "2i", 0.3315, 0.4672, 0.8327], ["N", "2i", 0.0473, 0.1672, 0.7042], ["N", "2i", 0.0989, 0.6667, 0.5517], ["N", "2i", 0.1232, 0.2295, 0.3997], ["N", "2i", 0.4294, 0.0067, 0.5737], ["H", "2i", 0.1466, 0.1966, 0.1912], ["H", "2i", 0.1893, 0.304, 0.9783], ["H", "2i", 0.3049, 0.6398, 0.2959], ["H", "2i", 0.2541, 0.5312, 0.7219], ["H", "2i", 0.3211, 0.5833, 0.8764], ["H", "2i", 0.4703, 0.7364, 0.0187], ["H", "2i", 0.4307, 0.8609, 0.8162]], "relaxed_in": "r²SCAN+rVV10", "starting_structure": "a measured one from the Crystallography Open Database", "slab": {"atoms": 132, "thickness_A": 20.4, "surface_cell": {"a": 7.72, "b": 8.68, "gamma": 64.4}}}, "values": {"surface_energy_J_per_m2": 0.29, "ionisation_energy_eV": 3.88, "electron_affinity_eV": 3.39, "ionisation_energy_hse06_eV": 5.16, "electron_affinity_hse06_eV": 3.02, "gap_at_face_eV": 0.49, "tensile_surface_stress_averaged_over_directions_N_per_m": 0.2, "outer_atoms_move_out_from_slab_middle_A": {"H": -0.43}, "moment_within_spheres_of_topmost_atoms_μB": {"Mn": 4.17}, "their_moment_within_spheres_in_the_crystal_μB": {"Mn": 4.17}}, "ground_state": {"method": "r²SCAN+rVV10", "program": "dft", "energy_above_hull_meV_per_atom": 185, "magnetic_order": "ferromagnetic", "kind_of_order_is_decided_in_this_method": false}, "notes_on_the_results": {"notes": ["Relaxing moves H atoms by up to 1.3 Å, so the values are of a face that has rearranged, and may no longer end as it was cut.", "The cut breaks only hydrogen bonds, 6.6 H···O (1.80 to 1.85 Å) and 3.3 H···N (1.70 Å) per nm², for the two new faces together.", "The remaining notes are on the crystal's structure and ground state.", "The magnetic order is undecided, since the lowest states are too close to rank with confidence.", "The gap depends on the order: in r²SCAN+rVV10 and on the same k-points, another state, with opposed spins and no net moment, has a gap that is 0.08 eV wider.", "With one of its ions in another spin state, the crystal lies lower than in the state to which the values belong."]}, "run_times": {"this_property": ["The learned potential PET-OMat, first guess at the structure, which DFT may not use (33 atoms): 21 s on 4 vCPUs (AMD EPYC).", "The learned potential PET-OMat, screening and relaxations of candidate slabs, 5 runs: from 9 s (at most 96 atoms) to 26 min (at most 200 atoms, 10 faces) on 16 vCPUs (AMD EPYC), summing to 44 min.", "r²SCAN+rVV10 relaxation in a fixed cell, 8 runs (spin-polarised, cell with vacuum): from 81 s (66 atoms, 12 k-points, 11 steps) to 4.0 min (165 atoms, 9 k-points, 10 steps) on 16 vCPUs (AMD EPYC), summing to 19 min.", "r²SCAN+rVV10 single point, 15 runs (spin-polarised): from 18 s (33 atoms, 112 k-points) to 1.9 min (165 atoms, 12 k-points, cell with vacuum) on 16 vCPUs (AMD EPYC), summing to 13 min.", "r²SCAN+rVV10 single point with band energies, 6 runs (spin-polarised): from 8 s (33 atoms, 24 k-points, bands at 1 k-point) to 3.6 min (165 atoms, 12 k-points, bands at 17 k-points, cell with vacuum) on 16 vCPUs (AMD EPYC), summing to 12 min.", "HSE06 single point with band energies (33 atoms, 24 k-points, bands at 5 k-points, spin-polarised): 44 s on 16 vCPUs (AMD EPYC).", "HSE06 single point, 4 runs (spin-polarised, cell with vacuum): from 2.5 min to 3.6 min (both of those: 99 atoms, 4 k-points) on 16 vCPUs (AMD EPYC), summing to 12 min.", "Together these used 27 vCPU-hours.", "These runs were for 4 cuts of its faces together."]}}